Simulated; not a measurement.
{"formula": "BaCrO4", "space_group": "Pnma", "property": "the elastic constants, and the bulk, shear and Young's moduli", "method": {"name": "small strains, starting from the crystal as relaxed in revTPSS", "program": "VASP 6.6.1", "run_in": "revTPSS", "as_run": ["VASP strained the relaxed crystal, in revTPSS."], "by_quantity": ["elastic constant C₁₁, elastic constant C₁₂, elastic constant C₁₃, elastic constant C₃₃, elastic constant C₄₄, elastic constant C₆₆: revTPSS; from a calculation that gave no moduli"], "in_general": "The cell is strained slightly along each independent direction, its atoms are relaxed, and the elastic constants are read from the stresses, in the ground state's own method and magnetic order. The moduli are Hill's means for a dense polycrystal at 0 K. They say how a perfect crystal gives at first, and nothing of when it yields or breaks. Our DFT code, VASP or ABINIT gives the forces and stresses, and our own scripts fit the constants to them. Outside our DFT code they also relax the atoms, and they correct VASP's stress for its cutoff."}, "notes": ["VASP strained the relaxed crystal, in revTPSS."], "structure": {"cell": {"a": 9.12, "b": 5.526, "c": 7.349}, "sites": [["Ba", "4c", 0.1842, 0.25, 0.154], ["Cr", "4c", 0.0562, 0.25, 0.6954], ["O", "4c", 0.1777, 0.25, 0.5304], ["O", "4c", 0.3865, 0.25, 0.8789], ["O", "8d", 0.082, 0.0071, 0.8238]], "relaxed_in": "revTPSS", "starting_structure": "a calculated one from the Materials Project"}, "values": {"bulk_modulus_in_GPa": null, "shear_modulus_in_GPa": null, "Young's_modulus_in_GPa": null}, "notes_on_the_results": {"notes": ["Elastic constants in GPa (atoms relaxed under strains of about 1%, x along a and y in the plane of a and b): C₁₁ = 86.2, C₁₂ = 40.8, C₁₃ = 38.9, C₂₂ = 64.9, C₂₃ = 24.0, C₃₃ = 103, C₄₄ = −2.5, C₅₅ = 27.7, C₆₆ = 15.5.", "The crystal is mechanically unstable, and has no moduli: the strain ε₄ lowers its energy."], "on_the_method": {"caveats": ["The crystal is mechanically unstable, and has no moduli: the strain ε₄ lowers its energy."]}}, "run_times": {"this_calculation": ["The learned potential PET-OMat, finite-difference Hessian to precondition DFT's relaxation, 7 runs (24 atoms): 16 to 18 s each on 4 vCPUs (AMD EPYC), summing to 2.0 min.", "VASP, revTPSS relaxation in a fixed cell for the elastic constants, 7 runs (24 atoms, 48 k-points): from 8.2 min (2 steps) to 40 min (6 steps) on 16 vCPUs, summing to 2.5 h.", "Together these used 41 vCPU-hours."]}}